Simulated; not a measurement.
{"fragment": "(CH3)3CNH2", "formula": "C4H11N", "covered_by": "tmm*, 3 in the cell, or 2.9 a nm²", "abbreviations": {"tmm": "trimethylenemethane, C4H6"}, "face": "Ru(0001)", "about": "Part of a network of reactions for the thermal atomic layer deposition of Ru on itself. The slab was cut from the crystal at rev-vdW-DF2's lattice (a = 2.711, c = 4.276 Å), and is 6.4 Å thick, with its lowest 50% of atoms held. In rev-vdW-DF2's tests of this slab with Cl, CO and an adatom, a finer k-mesh than the energies' moved an energy of adsorption by up to 0.01 eV (0.5%), a wider cell (where the site was the same) by 0.01 eV (0.6%), and more held layers by 0.07 eV (3.3%), where the percentages are of those energies' mean size.", "method": "Plane-wave PAW DFT in our DFT code. rev-vdW-DF2 made the structures and vibrations, from starts that learned potentials proposed, and r²SCAN+rVV10, optB88-vdW and RPBE are single points on those structures. optB88-vdW is close kin to rev-vdW-DF2, so their agreement shows little. RPBE has no dispersion, so it binds large fragments too weakly, to the slab and to each other. A star marks what is adsorbed. Energies are electronic, with no zero-point energy unless they say so. PET-MAD ran with D3 dispersion. The slab is Ru64, with its lowest 32 atoms held, in a cell of 1.02 nm² by 27.5 Å, with a dipole correction. Its k-mesh is 2×2 shifted for structures and 3×3 shifted for energies, which are extrapolated from a Gaussian smearing of 0.2 eV. Each energy had a search for lower electronic states. rev-vdW-DF2's also tested for a magnet, and the other methods have spin only where it found one. In a bond or a structure the slab's atoms are marked (s) and the layer's (l), and z is from the slab's highest atom under the layer alone. Atoms count as bonded within 1.22 times the sum of their covalent radii plus 0.1 Å, and hollows of different stacking aren't told apart. Wavenumbers are with the slab held still, so by the reduced mass the stretch of a bond to one of its atoms is too low, by up to about half where that atom is much the lighter. The layer is held still too, so the stretch of a heavy atom's bond to one of its light atoms can be several times too low. The layer's copies are spectators, and whatever the equation names is added to them. Every structure has that same count, which stay whole on the slab but are arranged anew, and its energy is taken against the layer alone, as its own search arranged it, which needn't be the lowest way. What is added can squeeze the spectators into the rest of a small cell, which can cost more than on a wide face at this coverage. Only a metal atom that is added, bare or in a complex, may bond to spectators, and not if one of its ligands is their like. Any other bond to one counts as another species, and so as another step. Whether such a layer would form, or last at a process's temperature, isn't tested here.", "the_layer_alone_in_rev-vdW-DF2": {"copies_by_their_bonds": {"C to 1 Ru (×3)": 2, "C to 1 Ru (×4)": 1}}, "known_errors": ["Against 9 binding energies of H, O and small molecules on Ru, Rh and Ir, derived from measurements, the mean absolute error was 0.33 eV (29% of the mean size) in rev-vdW-DF2, 0.49 (43%) in r²SCAN+rVV10, 0.33 (29%) in optB88-vdW and 0.29 (25%) in RPBE. In rev-vdW-DF2, all of them were too strong. RPBE's error is mostly that of NH₃ and two alkanes, which it binds too weakly or not at all. In rev-vdW-DF2, 7 differences between them of over 0.2 eV (0.61 on average) were 25% off, and 100% had the right sign. So rev-vdW-DF2 missed our pass mark (0.2 eV and 25%, with differences under 50% off and 85% right in sign). Trends between faces are barely tested. No measured case had a halogen, a precursor or a large ligand, or was on Mo or a compound.", "That check is of clean faces. Among spectators only two values were checked, water's binding among O on Ru and CO's barrier to burning among O on Rh (with 0.44 of a layer, against the measured 0.5), and the mean absolute error was 0.18 eV (20% of the mean size) in rev-vdW-DF2, 0.33 (37%) in r²SCAN+rVV10, 0.18 (21%) in optB88-vdW and 0.27 (30%) in RPBE. These are too few for a pass.", "A lower arrangement may exist. A fragment that is no step's reactant has seldom had such a start.", "Of 161 random states and tops on covered faces, a search twice as long from another seed found one lower by over 0.1 eV for 29 (18%), by 1.12 eV at most, and only a higher one for 25. It found one for 1 of the 2 that had none.", "In 14 random cases with no spin in the narrower cells, VASP's r²SCAN+rVV10 gave the saddles' heights over their two ends within 0.008 eV of this program's on average (1.0% of their mean size), and 0.04 eV at worst."], "search": "The learned potential PET-MAD relaxed 72 starts, and then 32 changes to the lowest. One more had DFT's state on the clean face, held while the spectators settled. Some were set aside, as two spectators came within bonding distance (1 start). Another learned potential relaxed the lowest again. DFT relaxed 6 of the proposed structures.", "reaction": "(CH3)3CNH2(g) → (CH3)3CNH2*", "its_energy_eV": {"covered": {"rev-vdW-DF2": -0.38, "r²SCAN+rVV10": -0.44, "optB88-vdW": -0.52, "RPBE": 0.14, "range": "0.66 eV, 178% of their mean size (0.14 eV without RPBE)", "signs": "differ, but only by RPBE's"}, "clean": {"rev-vdW-DF2": -1.44, "r²SCAN+rVV10": -1.65, "optB88-vdW": -1.48, "RPBE": -0.3}}, "rise_from_the_clean_face_eV": {"rev-vdW-DF2": 1.05, "r²SCAN+rVV10": 1.21, "optB88-vdW": 0.96, "RPBE": 0.44, "range": "0.77 eV, 84% of their mean size (0.25 eV without RPBE)", "signs": "agree"}, "in_rev-vdW-DF2": {"bonded": "it lies clear of the slab", "bonded_on_the_clean_face": "N to 1 Ru", "bonds_to_the_slab_Å": "none, and the nearest contact is 4.50 Å", "own_bonds_Å": {"C1–C5": 1.54, "C5–C6": 1.53, "C5–C10": 1.53, "C5–N14": 1.48}, "bader_charge_e": 0.01, "bader_charges_e": {"C1": 0.02, "C5": 0.36, "C6": 0.02, "C10": 0.03, "N14": -0.97}, "work_function_eV": {"the_layer_alone": 4.04, "with_it": 3.68}, "wavenumbers_cm-1": "26 35 50 58 70 74 216 266 280 298 334 349 414 442 448 732 860 891 909 929 933 982 1024 1097 1197 1228 1306 1345 1348 1374 1425 1428 1433 1445 1456 1462 1591 2925 2933 2939 2992 2995 3000 3003 3019 3026 3337 3416", "to_the_nearest_spectators_Å": ["H11–H(l) 2.30", "H11–H(l) 2.47", "N14–H(l) 2.66"], "structure_Å": "C1 0.00 0.00 7.04; H2 0.62 0.86 7.34; H3 0.03 -0.75 7.84; H4 -1.04 0.35 6.93; C5 0.51 -0.58 5.71; C6 1.96 -1.05 5.86; H7 2.33 -1.47 4.91; H8 2.61 -0.21 6.14; H9 2.04 -1.82 6.64; C10 -0.39 -1.75 5.28; H11 -0.01 -2.21 4.35; H12 -1.42 -1.41 5.10; H13 -0.41 -2.53 6.06; N14 0.47 0.42 4.62; H15 -0.47 0.80 4.52; H16 1.07 1.22 4.87; H(l) 1.21 -1.41 2.58; H(l) -1.25 -3.08 2.39; H(l) -0.03 1.93 2.49"}, "notes": ["(CH3)3CNH2* is bound differently on the clean face (N to 1 Ru), so the two faces' values are of unlike states."], "run_times": ["a search for a fragment's layers with the learned potential PET-MAD (124 atoms): 1,843 s on 16 vCPUs (AMD EPYC).", "anneals by molecular dynamics, and relaxations with a learned potential, and not DFT (94 atoms): 102 s on one shared H100.", "relaxations with a learned potential, and not DFT, 2 runs (94 to 110 atoms): 1 to 2 s each on one shared H100.", "rev-vdW-DF2 relaxation of a slab in our DFT code, 10 runs (94 to 110 atoms): 94 to 859 s each on 16 vCPUs (AMD EPYC, Intel Xeon).", "rev-vdW-DF2 single point on a slab in our DFT code, with a search for lower electronic states, 4 runs (94 to 110 atoms): 31 to 395 s each on 16 vCPUs (AMD EPYC).", "a search for a fragment's poses with the learned potential PET-MAD (80 atoms): 494 s on 16 vCPUs (AMD EPYC).", "a search for a fragment's poses among spectators with the learned potential PET-MAD (110 atoms): 418 s on 16 vCPUs (AMD EPYC).", "a search for spectators' places around a held fragment with the learned potential PET-MAD (110 atoms): 258 s on 16 vCPUs (Intel Xeon).", "r²SCAN+rVV10 single point on a slab in our DFT code, with a search for lower electronic states, 2 runs (94 to 110 atoms): 144 to 703 s each on 16 vCPUs (AMD EPYC, Intel Xeon).", "optB88-vdW single point on a slab in our DFT code, with a search for lower electronic states, 2 runs (94 to 110 atoms): 44 to 58 s each on 16 vCPUs (AMD EPYC).", "RPBE single point on a slab in our DFT code, with a search for lower electronic states, 2 runs (94 to 110 atoms): 42 to 104 s each on 16 vCPUs (AMD EPYC, Intel Xeon).", "rev-vdW-DF2 force constants of an adsorbate by finite differences in our DFT code, 3 runs (110 atoms): 569 to 1,051 s each on 16 vCPUs (AMD EPYC, Intel Xeon)."]}